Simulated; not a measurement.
{"material": "amorphous In₅₀Sn₅₀ oxide", "family": "amorphous oxide semiconductors", "design": {"base": "Sn", "second": "In", "second_percent": 50, "third": null, "third_percent": 0, "fourth": null, "fourth_percent": 0}, "nominal_atomic_percent": {"In": 18.18, "O": 63.64, "Sn": 18.18}, "method": "The learned potential PET-MAD-S 1.6 cooled 6 melts of about 99 atoms (starting temperature 3500 to 3900 K) at 76 to 690 K/ps, with its pressure corrected to DFT's, to 45% of their starting temperature, and then to 300 K in a few ps. r²SCAN+rVV10 then relaxed each glass's atoms and volume at 0 K. Springs kept the hot anions from pairing. So fast a quench leaves more disorder than a real glass has, and the composition may really crystallise or unmix. VASP then calculated the cells in r²SCAN+rVV10 at one k-point, without spin. A cell counts as relaxed if no force is over 0.15 eV/Å. A learned potential proposes how the ions follow a strain or a field, and directions in which it slides are pinned. That can leave one cell's modulus a fifth too high. The moduli are Voigt's averages, an upper bound. Neighbours are counted within 1.32 times the cation's usual distance to its three nearest anions, and their means are over the cations. The mean bond length averages each kind of bond's median. The formation energy is from the elements' crystals and molecules, whose runs had their own cutoff and k-meshes, with no correction. The electrons' responses are plain r²SCAN's. ε∞ is from our DFT code, by perturbation theory on a 3×3×3 mesh, with the cells as VASP had relaxed them. The ions' part of κ is VASP's, with Born charges from a finite field at one k-point. The spectrum is VASP's, of independent electrons on a 3×3×3 mesh, with the empty bands raised by HSE06's shift. Tauc's line is fitted where α is 30,000 to 200,000 per cm, and no gap is given where it ends well below the cells' lowest transitions. The index is at 633 nm, from our DFT code's ε∞, with that spectrum's dispersion.", "check_against_measurements": {"summary": "Against measurements on dense films and bulk glasses of oxides and oxynitrides, this method's mean error, and its root-mean-square error in a change, were: density 1% low and 5% (45 cases); Young's modulus 18% low and 21% (29 cases); index 1% high and 3% (34 cases); dielectric constant κ 3% low and 37% (76 cases); Tauc gap 13% low and 23% (31 cases, and 1 with no value). Over amorphous materials of all sorts, they were 1% high and 2% for 50 bond lengths, and 1% high and 13% for 53 coordination numbers. No formation energy or thermal conductivity was compared. Those cases had ε∞ from VASP's finite field at one k-point, so the index and κ with our DFT code's ε∞ haven't been compared with measurements.", "properties": {"density": {"bar": "met", "least_change_taken_as_resolved": "12%"}, "Young's modulus": {"bar": "missed, with an error in a change of 21% (23% among films), against a bar of 11% and 64% for predicting no change", "least_change_taken_as_resolved": "26%"}, "refractive index": {"bar": "missed, with an error in a change of 4.1% among films, against a bar of 3.5% and 19% for predicting no change", "least_change_taken_as_resolved": "7%"}, "dielectric constant κ": {"bar": "missed, with an error in a change of 37% (45% among films), against a bar of 15% and 90% for predicting no change", "least_change_taken_as_resolved": "57%"}, "mean bond length": {"bar": "missed, with an error in a change of 2.7% among films, against a bar of 2% and 22% for predicting no change", "least_change_taken_as_resolved": "4%"}, "mean coordination number": {"bar": "missed, with an error in a change of 13% (15% among films), against a bar of 10% and 69% for predicting no change", "least_change_taken_as_resolved": "17%"}}}, "density_g_per_cm3": {"mean": 6.786, "standard_error": 0.046, "cells": 6}, "youngs_modulus_gpa": {"mean": 115.496, "standard_error": 4.541, "cells": 6}, "refractive_index": {"mean": 2.186, "standard_error": 0.015, "cells": 4}, "static_dielectric_constant": {"mean": 16.28, "standard_error": 0.924, "cells": 4}, "mean_coordination": {"mean": 5.782, "standard_error": 0.036, "cells": 6}, "mean_bond_length_angstrom": {"mean": 2.111, "standard_error": 0.003, "cells": 6}, "formation_energy_ev_per_atom": {"mean": -1.772, "standard_error": 0.007, "cells": 6}, "reuss_lower_bound_on_youngs_modulus_gpa": 105.921, "neighbours": {"In": {"O": {"number": 5.787, "median_distance_angstrom": 2.161}}, "O": {"In": {"number": 1.653, "median_distance_angstrom": 2.161}, "Sn": {"number": 1.651, "median_distance_angstrom": 2.06}}, "Sn": {"O": {"number": 5.778, "median_distance_angstrom": 2.06}}}, "notes_on_the_results": {"remarks": ["2 of the 6 melts showed Bragg peaks at first, and ended amorphous only when cooled again, faster.", "HSE06's highest filled and lowest empty levels at Γ, which may be a defect's, lie 2.10, 2.06, 2.22, 1.91 eV apart in the cells. It puts the six levels on each side of the gap 1.10 eV further apart, on average, than r²SCAN does.", "No Tauc gap is given, since the fitted line ends below the cells' lowest transitions.", "The cells' own indices are 2.206, 2.203, 2.141, 2.194, and those cells' mean density is 6.820 g/cm³."]}, "run_times": ["melt and quench on the learned potential PET-MAD-S 1.6 (99 atoms): 2,568 s on 16 vCPUs (Intel Xeon).", "r²SCAN response to a field in our DFT code, 4 runs (99 atoms): 30 to 33 s each on one H100."]}